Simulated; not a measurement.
{"formula": "Ca2InSn3", "space_group": "Cmmm", "property": "optical response and colour of a metal", "method": {"name": "r²SCAN", "program": "dft", "known_error": "In our tests on 21 metals, its reflectance near 633 nm missed the measured one by 4 percentage points in the median, but by 19 to 28 in copper, TiN and AuAl₂, and in an earlier test by 38 in VN."}, "notes": ["The spectrum is that of independent particles, without local fields or spin–orbit coupling. The free electrons' damping isn't calculated, but taken as 0.1 eV. The transitions between bands are smeared by 0.1 eV, and their lifetimes, which would smooth peaks and dips, are left out.", "A reflectance is a flat surface's at normal incidence, and the colour is that of its mirror reflection in daylight. They and ε are means over polarisations. The film is free-standing and has that mean ε, and the sunlight is AM1.5G. The sphere is far smaller than the wavelength, and a value for a range is a mean over photon energy.", "The lowest plasmon is taken as the first energy at which ε₁ rises through zero with an ε₂ under 2, or under 5 if that zero is sharp. The strongest peak of energy loss can lie far higher. Over 8 eV ε₁ often grazes zero, so the plasmon can be many eV wide, and another zero could have counted. Its energy hasn't been tested against measurement."], "values": {"unscreened_plasma_energy_of_free_electrons_eV": 5.83, "least_unscreened_plasma_energy_over_polarisations_eV": 4.75, "polarisation_of_plasmon_and_onset": "along a", "lowest_plasmon_eV": 12.54, "interband_onset_eV": null, "reflectance_percent": {"450 nm": 67, "550 nm": 72, "633 nm": 71, "650 nm": 71}, "permittivity_at_633_nm": {"ε1": -16, "ε2": 18}, "interband_ε2": {"0.5 eV": 84, "0.75 eV": 89, "1 eV": 51, "1.25 eV": 29, "1.5 eV": 24, "2 eV": 17, "3 eV": 8.6, "5 eV": 4.8}, "plasmonic_quality_−ε1/ε2_at_633_nm": 0.92, "colour_CIELAB": {"L*": 88, "a*": -2, "b*": 3, "C*": 4}, "sunlight_absorbed_by_an_opaque_piece_percent": 26, "daylight_through_a_10_nm_film_percent": 24, "width_of_hyperbolic_range_eV": 0.0, "absorption_of_a_small_sphere_in_water_um2_per_um3": {"400 to 700 nm": 16, "700 to 1350 nm": 3.5}, "mean_interband_ε2_from_800_to_2500_nm": 53}, "structure": {"cell": {"a": 4.702, "b": 14.692, "c": 4.68}, "sites": [["Ca", "4i", 0, 0.3455, 0], ["In", "2a", 0, 0, 0], ["Sn", "2c", 0.5, 0, 0.5], ["Sn", "4j", 0, 0.1757, 0.5]], "relaxed_in": "r²SCAN", "starting_structure": "a calculated one, made by putting other elements into a structure from the Materials Project or the Crystallography Open Database and relaxing it with the learned potential PET-OMat"}, "ground_state": {"method": "r²SCAN", "program": "dft", "energy_above_hull_meV_per_atom": 82, "magnetic_order": "none"}, "notes_on_the_results": {"notes": ["The free electrons' plasma energy is 5.83 eV (6.9 along a, 5.7 along b and 4.8 along c). The plasmon is given for light polarised along a, where the crystal conducts best. With the transitions between bands, the lowest plasmon lies at 12.54 eV, where that polarisation's ε₁ rises through zero and ε₂, with the free electrons' part, is 0.22.", "For light polarised along a, the ε₂ of the transitions between bands is already over 1 at 0.3 eV, the lowest energy that is looked at, so no onset is given. A clear window, in which it stays under 1 just above the plasmon, is looked for only where the plasmon lies under 5 eV.", "At 633 nm, by axis, ε is −23 + 16i along a, −22 + 22i along b and −3.5 + 16i along c. Depending on the polarisation, it reflects 81% along a, 77% along b and 54% along c, a contrast of 26 points by the unrounded values.", "The absorption of a small sphere of it in water has no strong, clear peak between 0.5 and 5 eV, but rises to 117 μm² per μm³ by 5 eV. The sphere's plasmon needs ε₁ near −3.5 and a small ε₂.", "From 0.61 eV to 0.71 eV, ε₁ is negative for one polarisation and positive for another. But to count as hyperbolic it has to be larger in size than ε₂ in both, and no such range is 0.05 eV wide. Within that stretch it comes nearest at 0.66 eV, where ε is −89 + 91i along a, 6.4 + 122i along b and −47 + 62i along c."]}, "run_times": {"this_property": ["r²SCAN single point with independent-particle optics (6 atoms, 378 k-points, 189-point k-mesh for the optics, 94 bands, k·p interpolation between the k-points): 77 s on 4 vCPUs (AMD EPYC)."]}}